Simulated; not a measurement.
{"subject": "a clean grain boundary", "material": "Ti (hcp)", "boundary": "(31-42) twin boundary", "method": "Plane-wave PAW DFT in our DFT code, at 0 K, without vibrations or spin–orbit coupling. The cell is a periodic bicrystal of 162 atoms, with two equivalent boundaries about 14 Å apart. r²SCAN relaxed its atoms (to 0.01 eV/Å, from a shaken start in place of the program's test for saddles) and its third vector, with the other two held at r²SCAN's bulk lattice. The boundary's energy is the bicrystal's excess over the perfect crystal, on the same k-points in the plane. The work of separation is the energy to part one boundary into two faces in the same repeat, so it has no plastic work and no larger reconstruction. The faces are as the cut leaves them, and may keep part of the boundary. r²SCAN relaxed the faces on a coarser mesh, and their energy is on the bicrystal's. The values in PBEsol and RPBE are single points on r²SCAN's structures, scaled evenly to each method's own bulk volume. The bicrystal's mesh has 32 k-points, a Gaussian smearing of 0.15 eV is extrapolated to none, and the smooth cutoff's middle is 450 eV in r²SCAN, 450 eV in PBEsol and 450 eV in RPBE. The search for lower electronic states was on for these energies.", "search": "Potentials only proposed the structures. 6,188 trials, many with annealing, varied the grains' slide and the boundary's number of atoms, in repeats of up to 2 coincidence cells. Most ran on the learned potential NEP89, and the learned potential PET-MAD ranked the best. The first two searches, which were independent, did not end on the same energy. r²SCAN relaxed 6 candidates, and this is the lowest that ended soundly, or the simplest within 0.003 J/m² plus 0.7% of it. The cut is the weakest that the potential found among 125 flat and wavy ones, with the two weakest compared in r²SCAN.", "lab_check": "This sort missed its lab check, of clean boundaries in metals. The median of three of our higher-energy boundaries stood for a polycrystal. The energies were measured hot, and ours are at 0 K. Works of separation are unchecked.", "our_tests": "These are of samples from all our crystals. Of 62 boundaries searched again, about three times as long and from other seeds, 4 fell by 3 to 5% in energy and no other by over 1%. In 30, grains 1.7 times as thick changed the energy by 1.3% on average (at most 6.5%), and the excess volume by 0.03 Å (10% of its mean). Relaxing 13 again, with no symmetry and the program's own tolerances and test for saddles, left 12 within 0.5%, while one grain of the other transformed. On six, VASP's r²SCAN was within 3% of our DFT code's in the work of separation, and in the energy within 4%, or 0.003 J/m² for a twin of 0.02.", "doubts": ["In our r²SCAN single points the ω phase lies about 15 meV an atom below hcp, so an ω-like core would be favoured.", "Some of these results are doubtful; see the notes after them."], "geometry": {"relation": "The upper grain is the lower one turned by 180° about the boundary's normal.", "disorientation_deg": 44, "lower_grain's_directions": {"x": "[1-10-1]"}, "r²SCAN_lattice_constants_A": [2.936, 2.936, 4.638], "in_series": ["twins by 180° about the boundary's normal"]}, "boundary_energy_J_m2": {"r²SCAN": 0.703, "PBEsol": 0.664, "RPBE": 0.68}, "work_of_separation_J_m2": {"r²SCAN": 3.44, "PBEsol": 3.85, "RPBE": 3.08}, "agreement": "The methods agree on the sign of the boundary's energy, and span 6% of r²SCAN's value. The methods agree on the sign of the work of separation, and span 22% of r²SCAN's value.", "r²SCAN_plain_faces": {"about": "r²SCAN relaxed the perfect crystal's slab, 14 Å thick or more and in its smallest repeat, at the flat cut on this plane that the potential found weakest. Where the grains' planes differ, it's the mean of their two slabs. The work to those faces is the work of that cleaving less the boundary's energy.", "work_of_cleaving_the_perfect_crystal_J_m2": 4.09, "work_of_separation_to_those_faces_J_m2": 3.39}, "r²SCAN_form": {"about": "A bond joins atoms within 3.52 Å. An atom is disturbed if its nearest shells, of twelve or more atoms, lie, as a root mean square, over a tenth of the shortest bond from their places in either grain. A hole's radius is the distance from its middle to the nearest nucleus. Counts are for one boundary.", "excess_volume_A3_per_A2": 0.12, "repeat_in_coincidence_cells": 2, "repeat's_area_A2": 102.6, "the_boundary's_plane_is": "no mirror or glide plane", "disturbed_atoms_per_nm2": 40.9, "net_bonds_missing_per_nm2": 11.7, "bonds_cut_in_separation_per_nm2": 46.8, "shortest_distances_A": {"bicrystal": {"Ti–Ti": 2.54}, "bulk": {"Ti–Ti": 2.87}}, "roomiest_hole's_radius_A": {"bicrystal": 2.08, "bulk": 2.05}}, "r²SCAN_sites": {"about": "The 12 most disturbed of the boundary's unlike sites, and then the bulk's.", "columns": ["element", "height_over_the_boundary_A", "in_each_repeat", "bonds", "shortest_bond_A", "mean_bond_A", "voronoi_volume_A3", "moment_muB"], "rows": [["Ti", 0.2, 1, 12, 2.58, 3.01, 18.1, 0.25], ["Ti", 0.16, 1, 11, 2.74, 2.95, 18.6, -0.45], ["Ti", -0.23, 1, 10, 2.55, 2.86, 17.4, 0.36], ["Ti", 0.03, 1, 11, 2.7, 2.96, 18.4, 0.49], ["Ti", 1.21, 1, 14, 2.74, 3.09, 19.3, -0.22], ["Ti", 1.16, 1, 10, 2.64, 2.78, 16.3, 0.04], ["Ti", 0.58, 1, 10, 2.56, 2.81, 16.9, -0.35], ["Ti", -0.86, 1, 11, 2.77, 2.99, 19.1, 0.38], ["Ti", -0.86, 1, 10, 2.67, 2.81, 16.9, 0.01], ["Ti", -0.77, 1, 11, 2.7, 2.87, 16.8, -0.08], ["Ti", -1.18, 1, 11, 2.54, 2.82, 16.0, -0.12], ["Ti", 1.05, 1, 10, 2.54, 2.76, 15.8, -0.08], ["Ti", "bulk", null, 12, 2.87, 2.9, 17.3, 0.0]]}, "r²SCAN_other_forms": [{"repeat_in_coincidence_cells": 1, "boundary_energy_J_m2": 0.72, "excess_volume_A3_per_A2": 0.03}], "r²SCAN_structure": {"about": "The relaxed bicrystal, in Cartesian Å. One boundary lies at z = 13.79, and the other at about 0.", "cell": [[13.765, 0.0, 0.0], [-0.631, 7.456, 0.0], [0.0, 0.0, 27.572]], "atoms": ["Ti 12.98 1.00 0.03", "Ti 7.03 0.65 0.16", "Ti 10.11 0.51 0.20", "Ti 4.34 1.03 0.58", "Ti 2.24 2.94 0.94", "Ti 9.07 3.01 0.96", "Ti 3.13 5.78 1.04", "Ti 12.02 3.56 1.05", "Ti 5.03 3.71 1.16", "Ti 7.38 5.37 1.21", "Ti 0.36 5.30 1.32", "Ti 10.23 5.66 1.46", "Ti 2.08 0.28 2.31", "Ti 8.67 0.33 2.34", "Ti 12.36 7.16 2.39", "Ti 5.33 7.01 2.43", "Ti 6.88 2.38 2.62", "Ti 0.11 2.57 2.73", "Ti 11.02 1.76 2.82", "Ti 4.17 2.01 3.21", "Ti 2.40 4.26 3.47", "Ti 11.98 4.51 3.55", "Ti 9.08 4.04 3.60", "Ti 5.24 4.51 3.69", "Ti 10.13 6.70 4.13", "Ti 3.22 6.84 4.27", "Ti 0.44 6.17 4.36", "Ti 7.33 6.16 4.46", "Ti 1.94 1.52 4.80", "Ti 8.95 1.41 4.85", "Ti 12.92 0.95 4.93", "Ti 6.14 0.93 5.05", "Ti 0.16 3.56 5.50", "Ti 6.96 3.54 5.59", "Ti 11.08 3.02 5.72", "Ti 4.13 3.00 5.85", "Ti 12.05 5.78 6.14", "Ti 5.13 5.75 6.21", "Ti 2.34 5.18 6.34", "Ti 9.22 5.16 6.36", "Ti 10.78 0.38 6.84", "Ti 3.91 0.35 6.95", "Ti 0.46 7.44 6.98", "Ti 7.32 7.34 7.11", "Ti 8.89 2.56 7.52", "Ti 1.99 2.68 7.65", "Ti 12.98 2.02 7.73", "Ti 6.08 2.00 7.81", "Ti 0.14 4.81 8.09", "Ti 7.06 4.72 8.21", "Ti 11.09 4.21 8.35", "Ti 4.24 4.22 8.47", "Ti 12.03 6.80 8.86", "Ti 5.11 6.83 9.01", "Ti 9.21 6.31 9.14", "Ti 2.32 6.14 9.24", "Ti 10.80 1.58 9.44", "Ti 3.91 1.56 9.51", "Ti 1.15 0.93 9.60", "Ti 7.98 1.03 9.80", "Ti 8.94 3.61 10.25", "Ti 12.98 3.36 10.28", "Ti 2.09 3.40 10.45", "Ti 6.11 3.26 10.47", "Ti 7.01 5.99 10.98", "Ti 0.03 6.01 11.00", "Ti 11.16 5.39 11.24", "Ti 4.26 5.25 11.32", "Ti 12.75 0.79 11.33", "Ti 5.74 0.57 11.58", "Ti 2.88 0.15 11.62", "Ti 9.93 0.06 11.71", "Ti 10.78 2.55 12.21", "Ti 3.96 2.57 12.57", "Ti 1.95 4.78 12.61", "Ti 9.00 4.58 12.61", "Ti 7.88 1.85 12.77", "Ti 1.09 1.81 12.92", "Ti 13.01 3.99 12.92", "Ti 6.27 4.16 13.02", "Ti 11.30 7.16 13.56", "Ti 0.16 6.46 13.82", "Ti 6.10 6.80 13.94", "Ti 3.02 6.95 13.98", "Ti 8.80 6.43 14.37", "Ti 10.90 4.52 14.73", "Ti 4.06 4.45 14.75", "Ti 10.00 1.68 14.83", "Ti 1.11 3.89 14.84", "Ti 8.11 3.75 14.95", "Ti 5.76 2.09 15.00", "Ti 12.77 2.15 15.11", "Ti 2.90 1.79 15.25", "Ti 11.05 7.18 16.10", "Ti 4.46 7.13 16.12", "Ti 0.78 0.30 16.18", "Ti 7.80 0.44 16.21", "Ti 6.26 5.08 16.41", "Ti 13.02 4.88 16.51", "Ti 2.12 5.70 16.60", "Ti 8.96 5.45 17.00", "Ti 10.74 3.20 17.26", "Ti 1.15 2.95 17.33", "Ti 4.05 3.41 17.39", "Ti 7.89 2.94 17.47", "Ti 3.01 0.76 17.91", "Ti 9.91 0.61 18.05", "Ti 12.69 1.29 18.14", "Ti 5.81 1.30 18.25", "Ti 11.20 5.93 18.58", "Ti 4.19 6.05 18.63", "Ti 0.21 6.50 18.72", "Ti 6.99 6.53 18.84", "Ti 12.97 3.90 19.29", "Ti 6.18 3.91 19.38", "Ti 2.05 4.43 19.51", "Ti 9.01 4.46 19.64", "Ti 1.08 1.68 19.93", "Ti 8.00 1.70 19.99", "Ti 10.79 2.28 20.13", "Ti 3.91 2.30 20.14", "Ti 2.36 7.07 20.62", "Ti 9.23 7.11 20.74", "Ti 12.68 0.02 20.77", "Ti 5.82 0.12 20.90", "Ti 4.25 4.90 21.31", "Ti 11.14 4.78 21.43", "Ti 0.15 5.44 21.51", "Ti 7.05 5.46 21.60", "Ti 13.00 2.64 21.87", "Ti 6.08 2.74 22.00", "Ti 2.05 3.25 22.14", "Ti 8.90 3.23 22.26", "Ti 1.11 0.66 22.64", "Ti 8.02 0.63 22.79", "Ti 3.92 1.15 22.92", "Ti 10.82 1.31 23.03", "Ti 2.33 5.88 23.23", "Ti 9.22 5.90 23.29", "Ti 11.98 6.53 23.39", "Ti 5.15 6.43 23.58", "Ti 4.19 3.84 24.03", "Ti 0.15 4.09 24.07", "Ti 11.05 4.05 24.23", "Ti 7.03 4.20 24.26", "Ti 6.12 1.46 24.76", "Ti 13.10 1.44 24.78", "Ti 1.97 2.06 25.02", "Ti 8.88 2.20 25.11", "Ti 0.38 6.66 25.12", "Ti 7.39 6.89 25.37", "Ti 10.25 7.30 25.40", "Ti 3.20 7.39 25.49", "Ti 2.35 4.90 25.99", "Ti 9.17 4.89 26.35", "Ti 11.19 2.68 26.39", "Ti 4.14 2.87 26.40", "Ti 5.26 5.61 26.55", "Ti 12.04 5.65 26.71", "Ti 0.12 3.47 26.71", "Ti 6.87 3.30 26.81", "Ti 1.83 0.29 27.34"]}, "notes_on_the_results": {"doubts": ["The grains are distorted even in their middles (an atom's neighbours lie up to 0.25 Å from their places), so the two boundaries interact. ", "Its other forms may differ from it only in their grains' thickness.", "52% of the cell's atoms fit neither grain, so this is a wide layer, perhaps of another phase, whose energy needn't be a sharp boundary's and may depend on the cell.", "In r²SCAN the bicrystal is spin-polarised.", "In r²SCAN, PBEsol and RPBE the cleaved cell is spin-polarised."]}, "run_times": ["search for the boundary's low forms, on the learned potential NEP89 (in LAMMPS) and the learned potential PET-MAD, 4 runs: 397 to 1,112 s each on 16 vCPUs (AMD EPYC, Intel Xeon).", "r²SCAN relaxation of the bulk, in our DFT code (2 atoms): 21 s on 16 vCPUs (AMD EPYC).", "r²SCAN relaxation of one form of the boundary, with single points of it and of the perfect crystal, in our DFT code, 5 runs (78 atoms): 512 to 2,040 s each on 16 vCPUs (AMD EPYC, Intel Xeon).", "r²SCAN relaxation of one form of the boundary, with single points of it and of the perfect crystal, in our DFT code (162 atoms): 547 s on 32 vCPUs (Intel Xeon).", "r²SCAN single points of the bicrystal and the perfect crystal, in our DFT code, 2 runs (78 to 162 atoms): 113 to 254 s each on one H100.", "search for the weakest cut, on the learned potential PET-MAD (162 atoms): 138 s on 16 vCPUs (AMD EPYC).", "r²SCAN relaxation and single point of the cleaved cell, in our DFT code, 3 runs (42 to 162 atoms): 114 to 1,133 s each on one H100.", "PBEsol relaxation of the bulk, in our DFT code (2 atoms): 16 s on 16 vCPUs (AMD EPYC).", "PBEsol single points of the bicrystal and the perfect crystal, in our DFT code (162 atoms): 51 s on one H100.", "PBEsol single point of the cleaved cell, in our DFT code (162 atoms): 176 s on one H100.", "RPBE relaxation of the bulk, in our DFT code (2 atoms): 20 s on 16 vCPUs (AMD EPYC).", "RPBE single points of the bicrystal and the perfect crystal, in our DFT code (162 atoms): 59 s on one H100.", "RPBE single point of the cleaved cell, in our DFT code (162 atoms): 158 s on one H100.", "search for the perfect crystal's weakest flat cut, on the learned potential PET-MAD (42 atoms): 30 s on 8 vCPUs (Intel Xeon)."]}